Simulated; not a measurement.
{"formula": "SrLa3Zn4", "space_group": "P4/mmm", "property": "magnetic moments under pressure", "method": {"name": "r²SCAN, from cells of slightly less and more volume with the shape and atoms relaxed, at 0 K", "program": "dft", "known_error": "In our tests of r²SCAN on three strongly magnetic metals, the net moment's fall with pressure was within 12% of the measured one in two of them, but three times too small in YFe₂, and in 29 crystals whose d ln m/d ln V was 1 or more, another meta-GGA found no magnetic order in half, and typically differed by a factor of two in the rest."}, "caution": "The crystal's structure or ground state is in some doubt; see the notes after the results.", "structure": {"cell": {"a": 5.359, "c": 7.541}, "sites": [["Sr", "1a", 0, 0, 0], ["La", "1b", 0, 0, 0.5], ["La", "1c", 0.5, 0.5, 0], ["La", "1d", 0.5, 0.5, 0.5], ["Zn", "4i", 0, 0.5, 0.2581]], "relaxed_in": "r²SCAN", "starting_structure": "a calculated one from the Alexandria database"}, "values": {"log_moment_slope_with_log_volume": 1.01, "hydrostatic_bulk_modulus_GPa": 43.7}, "ground_state": {"method": "r²SCAN", "program": "dft", "energy_above_hull_meV_per_atom": 30, "magnetic_order": "ferromagnetic", "kind_of_order_is_decided_in_this_method": false}, "notes_on_the_results": {"notes": ["With 2% less and more volume (steps of 0.02 in ln V), and the shape and atoms relaxed, in the same magnetic order, the pressure changes by +0.91 and −0.84 GPa, which is a bulk modulus of 43.7 GPa. Each 1% of volume changes a by 0.33% and c by 0.35%.", "The integral of the spin density's size, which is 0.08 μB per atom, changes by −2.13% when squeezed and by +1.92% when stretched, so d ln m/d ln V is 1.01. The net moment changes by −0.011 and +0.012 μB per formula unit.", "The remaining notes are on the crystal's structure and ground state.", "The magnetic order is undecided, since a rougher run with opposed spins, which are slight within the atomic spheres, ended near or below parallel spins and wasn't followed up. DFT often gives a metal weak moments that the real one lacks, so this one's may not be real."]}, "run_times": {"this_property": ["r²SCAN relaxation in a fixed cell, 5 runs (8 atoms, 392 k-points, spin-polarised): from 18 s (1 step) to 24 s (2 steps) on 16 vCPUs (AMD EPYC), summing to 1.8 min."]}}